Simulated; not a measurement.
{"film": "amorphous In–Zn oxide (In:Zn = 1:5)", "defect": "an oxygen vacancy", "method": "Plane-wave PAW DFT in VASP 6.6.1, with the potentials In_d, Ga_d_GW, Zn, O and H, at 450 eV, in a periodic amorphous cell of about 72 metal atoms, made self-consistent at the one k-point (¼, ¼, ¼). Each run begins with a rough one in PBEsol, which in a charged cell gives a BRMIX warning, as it starts from neutral atoms. Every run is a single point at a structure that r²SCAN relaxed in our DFT code, in a cell that a learned potential had quenched. A defect's structure is a minimum from a search about one site. It needn't be the lowest there, nor its charge the stable one. The cell has one defect for about 100 O, and a uniform background cancels any charge. Its O are matched to the perfect film's by the least movement, which also names any vacant site, and a distance from the defect is from the nearest of that site and its H. r²SCAN and LAK are meta-GGAs, and HSE06 is a screened hybrid. A shift is a core electron's binding energy, as XPS sees it, less its element's mean in the perfect cell. An initial-state shift has no hole, and is that of the depth of r²SCAN's 1s level, for the metals too. A shift with the hole comes from the cost in total energy of taking an electron from one atom's O 1s, In 3d, Ga 2p or Zn 2p shell and out of the cell, while the valence electrons relax, without spin, and the atoms and the other core electrons are held. That cost less the 1s level's depth is set against its mean over eight O, or two atoms of that metal, drawn at random from the perfect cell, and the difference is added to the initial-state shift. A defect's cell is aligned with the perfect one on the levels of the half of the atoms that lie furthest from the defect. The atoms described are any hydroxyl's O, the nearest metal to any H on metal and, where electrons are trapped, the nearby metal or pair of metals whose spheres gain most s electrons in r²SCAN. Beside an H, those must also match the metals that hold the electrons in our DFT code. If that leaves no O or no metal, the most changed one is added, which is that within 4 Å whose 1s level the defect moves most, up or down. In, Ga and Zn count as bonded to O within 2.65, 2.35 and 2.5 Å, and to H within 2.45, 2.2 and 2.25, and H to O within 1.3.", "film's_making": "The film is modelled by 6 cubic, periodic and stoichiometric cells of 150 atoms, with no surface and no hydrogen of their own. A learned potential cooled each from a melt, at 30 K/ps from 1,900 to 700 K, at no pressure. Most compositions were cooled more slowly, but those like this one then tend to crystallise. 2 more of this film's cells were dropped for beginning to crystallise. r²SCAN relaxed the cells to zero pressure, though a cube keeps a shear stress of about 1 GPa, and aged them: it put a vacancy (neutral, and +2) or a proton at each O, or a hydride beside each metal atom, relaxed, undid that and relaxed again, and kept any form that was over 0.04 eV lower with no O–O or metal–metal bond. A wider search can still find lower ones. A sputtered or ALD film isn't made so, and its structure may differ.", "known_errors": "An initial-state shift can have the wrong sign beside a defect: in our first 450 or so defects, r²SCAN's hole added 0.4 to 1.0 eV at a hydroxyl, and took 0.3 to 1.0 eV from a metal with trapped electrons, 0.2 ± 0.1 from a hydride's metal and 0.1 ± 0.2 from an O beside a vacancy. Beside a charged defect that was alone, with no free carriers, the shifts would be roughly 0.2 eV higher for each positive charge and lower for each negative one, which can be 100% of them, and that isn't added. The few drawn atoms leave the zero of the shifts with a hole unsure by about 0.04 eV, or 8% of a shift of 0.5 eV. In five defects' cells, a cutoff of 600 eV or four k-points moved r²SCAN's shifts by at most 0.01 eV, or 2% of their mean size. Between gases, such shifts were within about 5% of those of PySCF with all electrons, though each metal had only two or three gases. No larger cell was tried, and no second code has repeated a film.", "lab_check": "Against hydroxyls' measured O 1s shifts in eight crystalline hydroxides and oxyhydroxides, r²SCAN's were 14% (0.16 eV) off on average, mostly too small, which passes our bar of 25%. LAK's and HSE06's were 12% off. In amorphous InGaZnO₄, ZnGa₂O₄ and ZnAl₂O₄, seven separations of O 1s from a metal's line, less the same in that metal's own oxide, were 92% (0.23 eV) off in r²SCAN, which misses that bar, though the sources themselves scatter by 0.1 to 0.3 eV. The shifts of metal–metal bonds in GaSe and InSe had the right sign and were 33% too small, but are too few for a test. No shift at a vacancy or a hydride was checked.", "series": "XPS shifts: oxygen vacancies in amorphous In–Zn oxide (In:Zn = 1:5)", "cell": {"name": "cell 5, site 104", "atoms_with_no_defect": "In12 Zn60 O78", "side_Å": 12.18, "film's_density_g/cm³": 5.92}, "charge": "0", "metals_about_the_vacant_site_in_the_perfect_film": "In2Zn2", "atoms_within_4_Å_of_the_defect_or_described_below,_by_their_numbers_in_this_cell,_xyz_in_Å": "the vacant site: 0.00 0.00 0.00; Zn 16: 0.64 -0.76 1.33; In 8: 0.74 1.79 -0.04; In 10: -2.26 0.31 0.22; Zn 60: -0.20 0.19 -2.30; O 114: -1.77 -0.71 -1.58; O 92: -1.61 2.32 0.32; Zn 37: 2.65 -0.90 -0.54; O 90: 1.80 -0.31 -2.21; O 80: 0.14 -2.71 1.11; In 0: -1.15 -2.65 -0.55; O 134: 2.59 -0.65 1.44; O 118: -0.17 2.15 -2.16; O 117: -0.38 -0.76 3.02; O 72: 0.81 2.32 2.03; O 85: -2.57 -1.88 0.78; Zn 55: -0.08 1.21 3.34; O 141: 2.76 2.09 -0.87; O 96: -2.93 0.53 2.22; O 110: 2.49 -2.91 -0.68; O 125: -0.48 -3.01 -2.50", "about_this_form": ["In r²SCAN this form's highest filled level lies over the conduction edge or within 0.3 eV of it, so in a larger cell the band may take its electrons."], "atoms": [{"line": "O 1s of atom 114", "is": "the most changed O within 4 Å", "neighbours_(and_how_many_O_each_metal_has)": "Zn at 1.95 Å (4 O), Zn at 1.98 Å (4 O), In at 2.13 Å (5 O), In at 2.28 Å (5 O)", "from_the_defect_Å": 2.48, "in_the_perfect_film": "Zn at 1.91 Å (4 O), Zn at 1.99 Å (5 O), In at 2.16 Å (6 O), In at 2.28 Å (5 O)", "moved_from_there_Å": 0.17, "initial-state_shift_in_r²SCAN_eV": 0.39, "of_which_the_change_from_the_perfect_film_eV": 0.59, "shift_with_the_hole_eV": {"r²SCAN": 0.16, "LAK": 0.14, "HSE06": 0.17}}, {"line": "In 3d of atom 8", "is": "a metal with a share of the trapped electrons", "neighbours": "O at 2.14, 2.20, 2.33, 2.37 and 2.43 Å; nearest metal Zn at 2.90 Å", "from_the_defect_Å": 1.94, "in_the_perfect_film": "O at 2.11, 2.13, 2.14, 2.23, 2.24 and 2.44 Å; nearest metal Zn at 2.97 Å", "moved_from_there_Å": 0.2, "s_electrons_gained_in_r²SCAN": 0.09, "initial-state_shift_in_r²SCAN_eV": 0.31, "of_which_the_change_from_the_perfect_film_eV": 0.43, "shift_with_the_hole_eV": {"r²SCAN": -0.37, "LAK": -0.37, "HSE06": -0.49}}], "other_atoms_within_4_Å": {"columns": "the atom (and its neighbours), its distance from the defect in Å, its initial-state shift in r²SCAN, and the change in that from the perfect film, in eV", "rows": ["Zn 16 (3 O, was 4 O) 1.67 0.58 0.88", "In 10 (5 O, was 6 O) 2.29 -0.04 0.38", "Zn 60 (4 O, was 5 O) 2.31 0.06 0.49", "O 92 (In3Zn) 2.84 -0.04 0.19", "Zn 37 (4 O) 2.85 0.13 0.20", "O 90 (Zn4) 2.86 0.16 0.28", "O 80 (InZn3) 2.93 0.15 0.14", "In 0 (5 O) 2.94 0.32 0.06", "O 134 (Zn4) 3.04 -0.41 0.01", "O 118 (In2Zn2) 3.05 0.14 0.07", "O 117 (Zn4) 3.14 -0.34 0.02", "O 72 (InZn3) 3.19 -0.24 -0.07", "O 85 (In2Zn2) 3.28 -0.01 0.16", "Zn 55 (4 O) 3.56 -0.12 -0.05", "O 141 (InZn3, was InZn2) 3.57 -0.04 0.04", "O 96 (In2Zn2) 3.71 -0.23 0.10", "O 110 (Zn4) 3.89 0.10 0.04", "O 125 (InZn3) 3.95 0.14 0.06"]}, "initial-state_shifts_in_r²SCAN_of_the_cell's_77_O": {"mean_change_from_the_perfect_film_of_the_13_within_4_Å_eV": 0.13, "greatest_eV": {"here": 0.89, "at_the_same_sites_in_the_perfect_film": 0.9}, "number_over_+0.8_eV": {"here": 1, "at_the_same_sites_in_the_perfect_film": 1}}, "mean_seconds_for_one_hole_on_16_vCPUs,_with_the_last_two_starting_from_r²SCAN's_orbitals": {"the start in PBEsol": 174, "r²SCAN": 285, "LAK": 512, "HSE06": 2015}, "run_times": ["r²SCAN ground state, with core levels and field gradients, in VASP, 2 runs (149 to 150 atoms): 293 to 380 s each on 16 vCPUs (Intel Xeon).", "single points with a core hole in r²SCAN, then LAK, then HSE06, in VASP, 2 runs (149 atoms): 2,904 to 3,073 s each on 16 vCPUs (AMD EPYC).", "LAK ground state, with core levels and field gradients, in VASP (149 atoms): 388 s on 16 vCPUs (Intel Xeon).", "HSE06 ground state, with core levels and field gradients, in VASP (149 atoms): 3,339 s on 16 vCPUs (Intel Xeon)."]}